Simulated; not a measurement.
{"formula": "MoPd2Pt", "space_group": "I4/mmm", "property": "electric field gradients and quadrupole couplings", "method": {"name": "r²SCAN", "program": "our DFT code", "known_error": "These runs use's own PAW data, which differ from the ground state's."}, "notes": ["The gradients are for atoms at rest. Vzz is the tensor's principal value of largest size. A coupling is the size of eQVzz/h, for the isotope's tabulated quadrupole moment Q (Stone, IAEA, INDC(NDS)-0833, 2021).", "Spin–orbit coupling is left out, which can move the gradients at and beside Pt. In our tests it moved some heavy elements' by next to nothing, and Bi's in Bi₂Se₃ by over half.", "We haven't compared a gradient at Pt with measurement, so the known error doesn't cover it."], "caution": "Some of these results are doubtful; see the notes after them.", "values": {"sites": {"Mo": {"Vzz_1e21_V_per_m2": 3.09, "asymmetry": 0.0, "isotope": "95Mo", "quadrupole_coupling_size_MHz": 1.64, "highest_NQR_line_MHz": 0.493}, "Pd": {"Vzz_1e21_V_per_m2": 0.98, "asymmetry": 0.0, "isotope": "105Pd", "quadrupole_coupling_size_MHz": 15.6, "highest_NQR_line_MHz": 4.67}, "Pt": {"Vzz_1e21_V_per_m2": -9.81, "asymmetry": 0.0, "Vzz_axis": "along c"}}}, "structure": {"cell": {"a": 3.837, "c": 8.112}, "sites": [["Mo", "2a", 0, 0, 0], ["Pd", "4d", 0, 0.5, 0.25], ["Pt", "2b", 0, 0, 0.5]], "relaxed_in": "r²SCAN", "starting_structure": "a calculated one from the Alexandria database"}, "ground_state": {"method": "r²SCAN", "program": "our DFT code", "energy_above_hull_meV_per_atom": 75, "magnetic_order": "none"}, "notes_on_the_results": {"notes": ["By Löwdin's projections in our DFT code, Pt's d orbitals hold 8.92 electrons, and dxy + dx²−y² − (dxz + dyz)/2 − dz² is −0.13, with z along the axis of Vzz. These counts move charge from anions to cations, so they compare only between sites with like neighbours, and to about 0.03 electron. A positive imbalance makes Vzz more positive, but uneven p orbitals, which aren't counted, often outweigh it.", "The gradient at Pd and Pt is what is left of large parts that cancel. In our repeats of gradients over 0.3 × 10²¹ V/m² that passed our other checks, our DFT code's and VASP's sizes differed by over a quarter at 3 of 36 sites of Pd.", "At Mo and Pd, a coarser mesh of k-points may change the gradient by up to a quarter, or by 0.04 × 10²¹ V/m² where it is small."]}, "run_times": {"this_property": ["Our DFT code, r²SCAN single point with electric field gradients (4 atoms, 18,000 k-points): 1.8 min on 4 vCPUs (Intel Xeon).", "Our DFT code, r²SCAN single point with electric field gradients on a coarser k-mesh as a check (4 atoms, 6,615 k-points): 29 s on 4 vCPUs (Intel Xeon).", "Our DFT code, r²SCAN single point (4 atoms, 3,456 k-points): 16 s on 4 vCPUs (Intel Xeon).", "Together these used 10 vCPU-minutes."]}}